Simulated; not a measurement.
{"formula": "CuThI", "space_group": "P-3m1", "property": "relaxed structure and formation energy", "method": {"name": "r²SCAN+rVV10", "program": "our DFT code", "known_error": "On layered crystals in our tests, it missed measured formation enthalpies by 0.08 eV per atom and volumes by 1.9% on average. Its competing phases and elements may have used any of our builds. Put on one zero, their energies agreed within 0.13 meV per atom in nine of ten, but about one magnetic run in fifty ended in another state."}, "notes": ["A learned potential took the relaxation's first steps, and DFT finished it. No distortion of lower symmetry was looked for, except any that an order of spins or orbitals brings, so the crystal may be unstable against one.", "The values with spin–orbit coupling rest on a further run, with no atom moved and the spins started along c. All the others leave it out. In our tests on ThN and ThTe, the coupling raised the formation energy by 0.01 eV per atom in our DFT code, but by 0.06 and 0.03 in VASP.", "In our tests the cohesive energies of 22 transition metals missed by 0.4 eV per atom on average, and a compound carries its elements' errors in proportion.", "In our tests the cohesive energies of Th to Cm missed by up to 1 eV per atom.", "The formation energy is relative to fcc Cu, fcc Th and solid I₂.", "Thorium has no stable isotope, so this crystal is radioactive.", "Its two gaps alone don't show whether spin–orbit coupling has inverted the bands.", "With spin–orbit coupling a gap in r²SCAN+rVV10 is usually too narrow, unless the bands are inverted, so it needn't be nearer the real one than the gap without.", "r²SCAN+rVV10 can choose the wrong magnetic order, or give one to a crystal that really has none."], "structure": {"cell": {"a": 4.223, "c": 11.439}, "sites": [["Cu", "2d", "1/3", "2/3", 0.0039], ["Th", "2c", 0, 0, 0.1515], ["I", "2d", "1/3", "2/3", 0.6481]], "relaxed_in": "r²SCAN+rVV10", "before_relaxation": {"source": "a calculated one from the Alexandria database", "space_group": "P-3m1", "cell": {"a": 4.249, "c": 12.105}, "sites": [["Cu", "2d", "1/3", "2/3", 0.003], ["Th", "2c", 0, 0, 0.1463], ["I", "2d", "1/3", "2/3", 0.6648]]}}, "values": {"formation_energy_eV_per_atom": -0.737, "cohesive_energy_eV_per_atom": 4.72, "band_gap_eV": 0.24, "gap_is_direct": false, "least_direct_gap_eV": 0.31, "density_g_per_cm3": 7.94, "volume_Å3_per_atom": 29.45, "magnetic_order": "antiferromagnetic", "kind_of_order_is_decided_in_this_method": true, "net_moment_μB_per_formula_unit": 0.0, "formation_energy_with_spin_orbit_eV_per_atom": -0.734, "band_gap_with_spin_orbit_eV": 0.11, "dimensions_of_bonding": 2, "is_polar": false, "nearest_neighbours_Å": {"Cu–Cu": 2.44, "Cu–Th": 2.97, "Th–I": 3.35}, "neighbours": {"Cu": "3 Cu at 2.44 Å and 6 Th (3 at 2.97 and 3 at 3.02 Å)", "Th": "6 Cu (3 at 2.97 and 3 at 3.02 Å), 3 I at 3.35 Å and 1 Th at 3.47 Å", "I": "3 Th at 3.35 Å [ITh₃ trigonal pyramid]"}, "energy_above_hull_meV_per_atom": null}, "notes_on_the_results": {"notes": ["The energy above the hull has no value, since the competing phases weren't searched for spins that no one atom holds, which could lower them too. Nor were the elements, so the formation energy may be too low.", "Through its 3 I, Th shares corners with 6 Th (Th–I–Th 78°). That count leaves out Cu.", "The strongest bonds, judged by their lengths, form layers, and the shortest contact between those is I–I at 4.17 Å.", "The spin density's absolute value adds up to 0.40 μB per formula unit, and the moments within atomic spheres, without their signs, to 0.06. Before it's relaxed, this state lies 3.4 meV per atom below the one without spin, and 3.4 on a finer k-mesh. Another pattern of the spins is too close in energy to rank, so the pattern is in doubt, and with it the bands near the Fermi level. DFT often gives a crystal a spread spin that the real one lacks, so that spin, and any gap that it opens, may not be real.", "The band gap is indirect, from A to a point near k = (0.21, 0.21, 0). The least direct gap lies at Γ. Here k is in the reciprocal axes of the conventional cell."]}, "run_times": {"relaxation_and_ground_state": ["The learned potential PET-MAD, first guess at the structure, which DFT may not use (6 atoms): 14 s on 4 vCPUs (AMD EPYC).", "Our DFT code, r²SCAN+rVV10 single point, 8 runs (6 atoms): from 9 s (225 k-points, light settings) to 41 s (225 k-points, spin-polarised, light settings) on 4 vCPUs (Intel Xeon), summing to 2.9 min.", "Our DFT code, r²SCAN+rVV10 single point, 7 runs (12 atoms, 144 k-points, spin-polarised, light settings): 10 to 26 s each on 16 vCPUs (Intel Xeon), summing to 2.4 min.", "Our DFT code, r²SCAN+rVV10 relaxation, 3 runs (6 atoms): from 12 s to 26 s (both of those: 243 k-points, spin-polarised, 7 steps) on 16 vCPUs (Intel Xeon), summing to 63 s.", "Our DFT code, r²SCAN+rVV10 single point, 21 runs: from 10 s (6 atoms, 192 k-points, light settings) to 5.6 min (6 atoms, 1,458 k-points, spin-polarised) on 4 vCPUs (Intel Xeon), summing to 36 min.", "Our DFT code, r²SCAN+rVV10 relaxation (6 atoms, 576 k-points, spin-polarised, 5 steps): 2.1 min on 4 vCPUs (Intel Xeon).", "Our DFT code, r²SCAN+rVV10 single point with band energies, 3 runs (6 atoms, spin-polarised): from 47 s (72 k-points, bands at 9 k-points) to 3.1 min (576 k-points, bands at 122 k-points) on 4 vCPUs (Intel Xeon), summing to 5.7 min.", "Our DFT code, r²SCAN+rVV10+SOC single point with band energies, 2 runs (6 atoms, 72 k-points): 3.6 min (bands at 9 k-points) and 34 min (with a search for the band edges over many further k-points) on 4 vCPUs (Intel Xeon).", "Together these used 6.5 vCPU-hours."]}}